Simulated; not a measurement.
{"formula": "Sc3Pd2Au3", "space_group": "P-62m", "property": "Bader charges", "method": {"name": "r²SCAN, with Bader's analysis of the density", "program": "our DFT code", "known_error": "In our tests on over 100 crystals, our DFT code's and VASP's mean charges of an element differed by 0.01 e in the median, and by about 0.3 e at most, in perchlorates, where our DFT code's match a calculation with all the electrons."}, "notes": ["A Bader charge is not an oxidation state: in a salt it's usually smaller, and in an alloy it also counts how the atoms share the space.", "Our own script averages the atoms' charges, and gives any maximum of the density on a bond between two like atoms of a non-metal or metalloid to those atoms.", "Electrons between the atoms, as in an electride, count as an atom's unless the density has a maximum there.", "The values leave out spin–orbit coupling."], "values": {"mean_charges_e": {"Sc": 1.67, "Pd": -1.16, "Au": -0.9}, "mean_basin_volumes_Å3": {"Sc": 10.6, "Pd": 21.2, "Au": 24.2}}, "structure": {"cell": {"a": 7.169, "c": 3.297}, "sites": [["Sc", "3f", 0.4012, 0, 0], ["Pd", "2d", "1/3", "2/3", 0.5], ["Au", "3g", 0.7676, 0, 0.5]], "relaxed_in": "r²SCAN", "starting_structure": "a calculated one from the Alexandria database"}, "ground_state": {"method": "r²SCAN", "program": "our DFT code", "energy_above_hull_meV_per_atom": 39, "magnetic_order": "none"}, "run_times": {"this_property": ["Our DFT code, r²SCAN single point with Bader charges (8 atoms, 735 k-points): 29 s on 4 vCPUs (AMD EPYC)."]}}